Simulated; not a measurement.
{"formula": "Y7AsS5", "space_group": "Cmcm", "property": "Bader charges", "method": {"name": "r²SCAN, with Bader's analysis of the density", "program": "our DFT code", "known_error": "In our tests on over 100 crystals, our DFT code's and VASP's mean charges of an element differed by 0.01 e in the median, and by about 0.3 e at most, in perchlorates, where our DFT code's match a calculation with all the electrons."}, "notes": ["Sites are numbered by element in the order of the structure's list, and are given only where an element's atoms differ by 0.05 e or more.", "A Bader charge is not an oxidation state: in a salt it's usually smaller, and in an alloy it also counts how the atoms share the space.", "Our own script averages the atoms' charges, and gives any maximum of the density on a bond between two like atoms of a non-metal or metalloid to those atoms.", "Electrons between the atoms, as in an electride, count as an atom's unless the density has a maximum there."], "caution": "The crystal's structure or ground state is in some doubt; see the notes after the results.", "values": {"mean_charges_e": {"Y": 1.56, "As": -2.21, "S": -1.74}, "charges_of_unlike_sites_e": {"Y1": 1.46, "Y2": 1.63, "Y3": 1.31, "Y4": 1.77, "S1": -1.62, "S2": -1.75, "S3": -1.78}, "mean_basin_volumes_Å3": {"Y": 17.2, "As": 35.4, "S": 27.0}}, "structure": {"cell": {"a": 3.901, "b": 12.855, "c": 23.158}, "sites": [["Y", "4c", 0, 0.4696, 0.25], ["Y", "8f", 0, 0.0929, 0.6148], ["Y", "8f", 0, 0.1873, 0.1775], ["Y", "8f", 0, 0.3619, 0.5374], ["As", "4c", 0, 0.8062, 0.25], ["S", "4a", 0, 0, 0], ["S", "8f", 0, 0.2762, 0.071], ["S", "8f", 0, 0.4511, 0.6425]], "relaxed_in": "r²SCAN", "starting_structure": "a calculated one from the Alexandria database"}, "ground_state": {"method": "r²SCAN", "program": "our DFT code", "energy_above_hull_meV_per_atom": 33, "magnetic_order": "ferromagnetic", "kind_of_order_is_decided_in_this_method": false}, "notes_on_the_results": {"notes": ["The remaining notes are on the crystal's structure and ground state.", "DFT often gives a metal weak moments that the real one lacks, so this one's may not be real."]}, "run_times": {"this_property": ["Our DFT code, r²SCAN single point with Bader charges (26 atoms, 216 k-points, spin-polarised): 1.9 min on 16 vCPUs (Intel Xeon)."]}}